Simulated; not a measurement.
{"material": "amorphous Al₄₃Zr₂₉Hf₂₈ oxide", "family": "amorphous high-κ oxides", "design": {"base": "Al", "second": "Hf", "second_percent": 28, "third": "Zr", "third_percent": 29, "fourth": null, "fourth_percent": 0, "nitrogen": 0}, "nominal_atomic_percent": {"Al": 15.44, "Hf": 10.05, "O": 64.09, "Zr": 10.41}, "method": "One cell of this glass, which learned potentials quenched from the melt and DFT then relaxed. One cell's values scatter about the glass's. Springs kept the hot anions from pairing. So fast a quench leaves more disorder than a real glass has, and the composition may really crystallise or unmix. VASP then calculated the cells in r²SCAN+rVV10 at one k-point, without spin. A cell counts as relaxed if no force is over 0.15 eV/Å. A learned potential proposes how the ions follow a strain or a field, and directions in which it slides are pinned. That can leave one cell's modulus a fifth too high. The moduli are Voigt's averages, an upper bound. Neighbours are counted within 1.32 times the cation's usual distance to its three nearest anions, and their means are over the cations. The mean bond length averages each kind of bond's median. The formation energy is from the elements' crystals and molecules, whose runs had their own cutoff and k-meshes, with no correction. The electrons' responses are plain r²SCAN's. The spectrum is of independent electrons on a finer mesh, with the empty bands raised by HSE06's shift. Tauc's line is fitted where α is 30,000 to 200,000 per cm, and no gap is given where it ends well below the cells' lowest transitions. The index is at 633 nm, from ε∞ in a finite field, with that spectrum's dispersion.", "check_against_measurements": {"summary": "Against measurements on dense films and bulk glasses of oxides and oxynitrides, this method's mean error, and its root-mean-square error in a change, were: density 1% low and 5% (45 cases); Young's modulus 18% low and 21% (29 cases); index 1% high and 3% (34 cases); dielectric constant κ 3% low and 37% (76 cases); Tauc gap 13% low and 23% (31 cases, and 1 with no value). Over amorphous materials of all sorts, they were 1% high and 2% for 50 bond lengths, and 1% high and 13% for 53 coordination numbers. No formation energy or thermal conductivity was compared.", "properties": {"density": {"bar": "met", "least_change_taken_as_resolved": "12%"}, "Young's modulus": {"bar": "missed, with an error in a change of 21% (23% among films), against a bar of 11% and 64% for predicting no change", "least_change_taken_as_resolved": "26%"}, "refractive index": {"bar": "missed, with an error in a change of 4.1% among films, against a bar of 3.5% and 19% for predicting no change", "least_change_taken_as_resolved": "7%"}, "dielectric constant κ": {"bar": "missed, with an error in a change of 37% (45% among films), against a bar of 15% and 90% for predicting no change", "least_change_taken_as_resolved": "57%"}, "Tauc gap": {"bar": "missed, with an error in a change of 23%, against a bar of 9% and 39% for predicting no change", "least_change_taken_as_resolved": "26%"}, "mean bond length": {"bar": "missed, with an error in a change of 2.7% among films, against a bar of 2% and 22% for predicting no change", "least_change_taken_as_resolved": "4%"}, "mean coordination number": {"bar": "missed, with an error in a change of 13% (15% among films), against a bar of 10% and 69% for predicting no change", "least_change_taken_as_resolved": "17%"}}}, "atoms_in_the_cell": {"Al": 16, "Hf": 10, "O": 64, "Zr": 10}, "density_g_per_cm3": 5.971, "youngs_modulus_gpa": 156.044, "mean_coordination": 5.778, "mean_bond_length_angstrom": 2.002, "formation_energy_ev_per_atom": -3.507, "bulk_modulus_gpa": 145.123, "shear_modulus_gpa": 59.072, "failures": [], "structure_from_the_learned_potential": {"cubic_cell_side_angstrom": 10.523, "positions_angstrom": {"Al": [[3.344, 0.223, 10.046], [1.01, 5.41, 4.894], [5.38, 2.944, 9.472], [1.918, 10.102, 7.807], [7.314, 3.172, 0.905], [4.779, 4.416, 2.519], [8.252, 0.903, 9.214], [2.2, 3.318, 3.257], [1.646, 8.239, 5.928], [6.1, 7.078, 3.792], [5.696, 9.664, 3.705], [6.399, 2.486, 3.886], [3.389, 7.15, 3.435], [7.631, 5.519, 2.233], [8.324, 4.85, 5.25], [2.953, 2.901, 0.346]], "Hf": [[4.997, 3.64, 6.247], [7.283, 8.492, 8.433], [0.153, 2.737, 8.872], [2.571, 5.096, 8.661], [8.188, 8.265, 1.044], [1.75, 7.74, 10.417], [9.812, 2.772, 3.469], [8.19, 1.807, 6.204], [2.914, 10.468, 4.034], [4.812, 7.611, 0.917]], "O": [[9.773, 1.176, 2.352], [5.147, 3.721, 4.124], [3.431, 3.41, 2.002], [6.94, 9.678, 2.152], [6.233, 1.688, 5.454], [6.774, 8.51, 4.604], [4.262, 6.023, 2.326], [2.03, 10.507, 5.899], [1.229, 6.425, 6.315], [0.744, 3.656, 2.33], [3.522, 6.791, 9.908], [3.886, 3.937, 9.697], [1.458, 3.837, 10.233], [4.696, 6.65, 4.872], [1.933, 9.629, 9.673], [8.103, 9.727, 9.92], [8.847, 2.308, 8.038], [1.918, 1.72, 3.906], [10.17, 2.331, 5.494], [4.706, 0.493, 2.905], [1.481, 3.732, 7.58], [8.706, 6.962, 9.003], [1.059, 1.204, 7.873], [4.489, 1.734, 10.508], [2.547, 8.459, 4.363], [9.085, 5.512, 6.769], [1.413, 9.982, 2.675], [7.993, 3.131, 4.408], [2.09, 4.008, 4.873], [0.129, 8.234, 4.886], [6.744, 4.048, 9.8], [6.703, 2.05, 2.246], [4.788, 8.313, 2.995], [7.316, 0.358, 7.655], [3.586, 0.307, 8.267], [6.465, 7.855, 10.283], [8.589, 0.326, 4.97], [1.781, 6.298, 3.591], [9.146, 8.289, 2.911], [6.651, 7.056, 2.068], [8.715, 3.865, 1.838], [4.516, 9.653, 0.344], [7.383, 5.781, 4.042], [9.491, 4.342, 9.544], [0.78, 6.508, 1.238], [4.034, 5.186, 7.206], [6.296, 4.444, 1.705], [0.669, 8.85, 7.412], [2.721, 7.975, 1.646], [2.124, 1.314, 0.418], [10.406, 8.837, 0.78], [9.926, 4.85, 4.374], [9.866, 1.281, 10.072], [8.57, 8.336, 6.816], [4.688, 10.05, 5.18], [3.721, 2.109, 6.092], [3.048, 8.223, 7.093], [5.562, 8.992, 7.524], [5.482, 2.442, 7.835], [6.401, 6.58, 7.844], [7.081, 1.69, 10.342], [1.011, 6.403, 9.042], [8.766, 6.26, 1.098], [7.046, 4.147, 6.512]], "Zr": [[4.694, 7.244, 6.808], [10.158, 7.117, 7.546], [8.751, 8.944, 4.861], [7.778, 5.149, 8.388], [10.343, 4.877, 0.814], [5.147, 0.446, 6.943], [1.666, 2.134, 6.069], [0.402, 0.286, 1.028], [5.877, 0.49, 1.15], [0.728, 8.025, 2.845]]}}, "structure_relaxed_by_dft": {"cubic_cell_side_angstrom": 10.492, "positions_angstrom": {"Al": [[3.402, 0.25, 10.122], [0.962, 5.371, 4.898], [5.4, 2.93, 9.443], [1.988, 10.046, 7.867], [7.288, 3.247, 0.832], [4.77, 4.385, 2.536], [8.255, 0.968, 9.128], [2.16, 3.274, 3.217], [1.627, 8.349, 5.934], [5.969, 6.967, 3.76], [5.834, 9.621, 3.742], [6.164, 2.141, 3.76], [3.352, 7.125, 3.467], [7.575, 5.506, 2.214], [8.226, 4.804, 5.228], [2.964, 2.925, 0.328]], "Hf": [[5.004, 3.596, 6.19], [7.252, 8.553, 8.415], [0.171, 2.73, 8.804], [2.557, 5.059, 8.584], [8.186, 8.208, 1.046], [1.755, 7.676, 10.402], [9.641, 2.735, 3.392], [8.127, 1.766, 6.106], [3.05, 10.366, 4.006], [4.816, 7.623, 0.938]], "O": [[9.758, 1.102, 2.317], [5.078, 3.571, 4.068], [3.366, 3.519, 1.958], [7.024, 9.62, 2.223], [6.133, 1.728, 5.514], [6.725, 8.318, 4.631], [4.401, 6.055, 2.488], [2.075, 10.407, 5.852], [1.206, 6.47, 6.268], [0.689, 3.585, 2.312], [3.536, 6.767, 9.887], [3.866, 3.879, 9.598], [1.449, 3.823, 10.17], [4.593, 6.646, 4.903], [1.975, 9.604, 9.755], [7.852, 9.868, 10.044], [8.875, 2.284, 7.917], [2.139, 1.659, 3.865], [10.103, 2.117, 5.34], [5.068, 0.681, 3.094], [1.427, 3.738, 7.493], [8.689, 7.05, 9.015], [1.124, 1.19, 7.839], [4.569, 1.743, 0.075], [2.526, 8.413, 4.371], [9.007, 5.593, 6.709], [1.515, 9.934, 2.604], [7.854, 3.041, 4.372], [2.005, 3.944, 4.841], [0.131, 8.367, 4.889], [6.674, 4.156, 9.738], [6.848, 2.037, 2.122], [4.719, 8.426, 3.007], [7.327, 0.316, 7.649], [3.607, 0.331, 8.346], [6.447, 7.842, 10.253], [8.183, 0.253, 4.806], [1.737, 6.26, 3.587], [9.133, 8.106, 2.923], [6.627, 7.072, 2.07], [8.676, 3.888, 1.796], [4.561, 9.674, 0.479], [7.271, 5.689, 4.004], [9.445, 4.331, 9.473], [0.739, 6.494, 1.244], [4.033, 5.18, 7.171], [6.239, 4.444, 1.655], [0.66, 8.873, 7.474], [2.732, 7.853, 1.667], [2.156, 1.349, 0.425], [10.328, 8.816, 0.757], [9.847, 4.763, 4.398], [9.856, 1.244, 9.993], [8.56, 8.391, 6.806], [4.737, 9.956, 5.217], [3.676, 2.092, 6.167], [3.01, 8.296, 7.151], [5.499, 9.001, 7.6], [5.501, 2.426, 7.815], [6.397, 6.655, 7.783], [7.082, 1.836, 10.166], [1.007, 6.366, 9.019], [8.698, 6.213, 1.052], [7.019, 4.156, 6.515]], "Zr": [[4.649, 7.271, 6.823], [10.127, 7.138, 7.532], [8.666, 8.871, 4.816], [7.738, 5.215, 8.357], [10.308, 4.861, 0.782], [5.117, 0.461, 6.968], [1.657, 2.07, 5.999], [0.453, 0.268, 0.995], [6.161, 0.449, 1.008], [0.737, 8.013, 2.863]]}}, "run_times": ["melt and quench on the learned potential PET-MAD-S 1.6 (with VASP's single points, to correct its pressure), 6 runs (98 to 103 atoms): 6,760 to 7,370 s each on 4 vCPUs (AMD EPYC).", "r²SCAN+rVV10 relaxation in VASP, 6 runs (98 to 103 atoms): 265 to 993 s each on 16 vCPUs (AMD EPYC, Intel Xeon).", "r²SCAN response to a field in VASP, 4 runs (98 to 103 atoms): 1,539 to 1,881 s each on 16 vCPUs (AMD EPYC).", "r²SCAN+rVV10 force constants in VASP, 4 runs (98 to 103 atoms): 741 to 1,002 s each on 16 vCPUs (AMD EPYC).", "r²SCAN+rVV10 elastic constants in VASP, 6 runs (98 to 103 atoms): 986 to 1,410 s each on 16 vCPUs (AMD EPYC).", "HSE06 levels in VASP, 4 runs (98 to 103 atoms): 211 to 285 s each on 16 vCPUs (AMD EPYC).", "r²SCAN optical spectrum in VASP, 4 runs (98 to 103 atoms): 748 to 1,003 s each on 16 vCPUs (AMD EPYC)."]}